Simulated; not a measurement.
{"formula": "Ag3Cu3P2S8", "space_group": "P1", "property": "point defect", "of": {"defect": "interstitial H"}, "method": {"name": "r²SCAN supercell at one k-point, searched from several starting structures in PBEsol, corrected for its size, and set against HSE06's band edges", "program": "VASP 6.6.1, with our DFT code for the band edges and the permittivity, and pydefect 0.10.1 for the correction", "known_error": "Hydrogen's levels were 0.07 eV from measured ones on average in eight semiconductors; formation energies were 0.5 eV off for Schottky and Frenkel pairs, nearly all in halides, and a like calculation of neutral oxygen vacancies was 0.8 eV off."}, "notes": ["Charges from +1 to −1 were calculated, in a supercell of 64 atoms whose images lie 11.8 Å apart. There, at one mean-value k-point, away from Γ, VASP relaxed twelve defect structures with PBEsol, and then, with r²SCAN, the best at each charge that the defect held. A relaxation stops, often at its first step in the second functional, once it is predicted to gain under 4 meV more in the first or 8 meV in the second, and that gain is counted. One that runs out of steps may have up to 50 meV left. The size correction (after Kumagai and Oba) uses a static permittivity of 9.3 to 9.9 by axis.", "H₂ is taken as no richer than at 1000 K and 1 bar, and all else is at 0 K. Steam and hydrogen's other gaseous compounds are counted only as solids at 0 K, so in a crystal that hydrogen reduces easily the true formation energy is higher.", "Only its likeliest places were calculated, so a lower one may have been missed. Only the nearest neighbours are listed, so longer bonds may be left out.", "The remaining notes are on the crystal's structure and ground state.", "r²SCAN puts Cu's and Ag's filled d levels too high, so such a compound's gap is typically 0.6 to 1.1 eV too narrow, and can close."], "caution": "Some of these results are doubtful; see the notes after them.", "structure": {"cell": {"a": 6.261, "b": 6.365, "c": 7.705, "alpha": 89.59, "beta": 89.63, "gamma": 89.48}, "sites": [["Ag", "1a", 0, 0, 0], ["Ag", "1a", 0.0079, 0.474, 0.7398], ["Ag", "1a", 0.4834, 0.2983, 0.4914], ["Cu", "1a", 0.0023, 0.4863, 0.2464], ["Cu", "1a", 0.4877, 0.8577, 0.7512], ["Cu", "1a", 0.494, 0.8416, 0.2468], ["P", "1a", 0.4944, 0.3482, 0.0019], ["P", "1a", 0.9805, 0.974, 0.4919], ["S", "1a", 0.313, 0.9351, 0.4967], ["S", "1a", 0.3624, 0.5026, 0.2161], ["S", "1a", 0.4001, 0.0326, 1.0012], ["S", "1a", 0.4005, 0.5022, 0.7772], ["S", "1a", 0.821, 0.363, 0.0141], ["S", "1a", 0.8521, 0.8471, 0.7159], ["S", "1a", 0.859, 0.8161, 0.278], ["S", "1a", 0.8894, 0.2846, 0.4752]], "relaxed_in": "r²SCAN", "starting_structure": "a calculated one from the Materials Project"}, "values": {"host_band_gap_eV": 2.33, "stable_charges": [1, -1], "transition_levels": [{"charges": "+1/-1", "above_valence_band_eV": 1.22, "below_conduction_band_eV": 1.11}], "formation_energy_with_fermi_level_at_valence_band_top_eV": {"+1": 0.67, "0": 2.27, "-1": 3.11}, "formation_energy_with_fermi_level_in_mid_gap_eV": 1.84, "growth_for_these_energies": {"favours_the_defect": "most", "chemical_potentials_from_elements_at_0_K_eV": {"H": -0.71}, "in_equilibrium_with": ["H₂ gas at 1000 K and 1 bar"]}}, "ground_state": {"method": "r²SCAN", "program": "our DFT code", "energy_above_hull_meV_per_atom": 6, "magnetic_order": "none"}, "notes_on_the_results": {"notes": ["Aligned by the mean electrostatic potential, HSE06's valence-band top lies 0.65 eV below r²SCAN's, and its conduction-band bottom 0.22 eV above r²SCAN's, whose gap is 1.47 eV with the supercell's settings. Unless it is said below, a deep level stays put while those edges move, so its depth changes by that edge's shift.", "The level (+1/−1) takes more than one electron at once (negative U), and there the charge 0 lies 0.37 eV higher.", "At a charge of +1, it has 1 S at 1.37 Å, and one Ag atom has moved 0.7 Å away from it. At a charge of −1, it has 1 P at 1.42 Å.", "The following capture's numbers are only for information, and aren't settled, since its level may in truth be shallow. At a charge of 0 the defect can capture an electron from the conduction-band bottom, which frees 1.49 eV. The atoms then rearrange, by 11.2 amu^½ Å in mass-weighted distance, and give 1.39 eV to phonons, so the emission peaks at 0.09 eV. An atom moves by 1.5 Å or more, so that distance is too long if a like site lies nearer. By the forces that set off that motion, the phonons' mean energy is 20 meV, and so the Huang–Rhys factor is 70. That makes the band 0.39 eV wide at half its height in the cold, and 0.65 eV at 300 K. The two states' parabolas cross 0.00 eV up, which is the classical barrier to capture without light. Any error in HSE06's gap passes into these energies. This capture is at the level (0/−1), 0.85 eV above the valence-band top and 1.49 eV below the conduction-band bottom. That isn't among the levels above, since the state at a charge of 0 misses being stable by 0.37 eV where it comes nearest. In that state, with one unpaired electron and 68% of the atoms' spin on two S and one P, it has 1 S at 1.36 Å.", "These further numbers aren't settled. At a charge of 0 the search for a trapped electron found one that is bound by 0.82 eV, but only 20% of it lies on its leading atom. The distortion that traps the electron costs 0.55 eV, so that its light would peak at 0.97 eV."]}, "run_times": {"this_property": ["Our DFT code, r²SCAN single point (16 atoms, 36 k-points): 21 s on 4 vCPUs (AMD EPYC).", "Our DFT code, HSE06 single point with band energies (16 atoms, 54 k-points, bands at 4 k-points): 3.0 min on 32 vCPUs (AMD EPYC).", "Our DFT code, r²SCAN single point with band energies (16 atoms, 64 k-points, bands at 4 k-points): 13 s on 16 vCPUs (AMD EPYC).", "Our DFT code, r²SCAN DFPT Γ-point phonons, permittivity and Born charges with their ground state (16 atoms, 54 k-points, further k-points of its own for the field's response): 3.4 min on 16 vCPUs (AMD EPYC).", "pydefect, finite-size charge corrections, 18 runs: 2 to 3 s each on 4 vCPUs (Intel Xeon), summing to 39 s.", "Its runs, timed or not, include those on the perfect crystal, and any on an element, but not those behind its hull of competing phases."]}}